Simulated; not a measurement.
{"material": "amorphous As₂₉Se₅₃Te₁₈", "family": "selector and phase-change alloys", "design": {"base": "Se", "second": "As", "second_percent": 29, "third": "Te", "third_percent": 18, "fourth": null, "fourth_percent": 0}, "nominal_atomic_percent": {"As": 29.0, "Se": 53.0, "Te": 18.0}, "method": "One cell of this glass, which learned potentials quenched from the melt and DFT then relaxed. One cell's values scatter about the glass's. The melts were cooled under a load, which was chosen to bring six trial glasses near their measured densities. So fast a quench leaves more disorder than a real glass has, and the composition may really crystallise or unmix. VASP then calculated the cells in r²SCAN+rVV10 at one k-point, without spin. A cell counts as relaxed if no force is over 0.15 eV/Å. A learned potential proposes how the ions follow a strain or a field, and directions in which it slides are pinned. That can leave one cell's modulus a fifth too high. The moduli are Voigt's averages, an upper bound. Neighbours are counted within 0.4 Å of the sum of their covalent radii but not across four-membered rings, and their means are over the atoms. The mean bond length averages each kind of bond's median. The formation energy is from the elements' crystals and molecules, whose runs had their own cutoff and k-meshes, with no correction. The electrons' responses are plain r²SCAN's. The spectrum is of independent electrons on a finer mesh, with the empty bands raised by HSE06's shift. Tauc's line is fitted where α is 100,000 to 400,000 per cm. The index is at 1550 nm, from that spectrum alone. The index leaves out the defects' absorption, below the Tauc gap or under 0.25 eV in r²SCAN. A nearly gapless cell's index can be a fifth from the others'.", "check_against_measurements": {"summary": "Against measurements on chalcogenide films and glasses, this method's mean error, and its root-mean-square error in a change, were: density 3% low and 4% (32 cases, and 1 with no value); Young's modulus 14% low and 20% (32 cases); index 7% high and 11% (18 cases); dielectric constant κ 4% high and 24% (8 cases, and 2 with no value); Tauc gap 22% low and 29% (27 cases). Over amorphous materials of all sorts, they were 1% high and 2% for 50 bond lengths, and 1% high and 13% for 53 coordination numbers. Between like materials the Tauc gap did no better than predicting no change. There were too few cases to judge dielectric constant κ. No formation energy or thermal conductivity was compared.", "properties": {"density": {"bar": "met", "least_change_taken_as_resolved": "10%"}, "Young's modulus": {"bar": "missed, with an error in a change of 20%, against a bar of 13% and 44% for predicting no change", "least_change_taken_as_resolved": "22%"}, "refractive index": {"bar": "missed, with an error in a change of 11%, against a bar of 3.5% and 22% for predicting no change", "least_change_taken_as_resolved": "13%"}, "mean bond length": {"bar": "missed, with an error in a change of 2.7% among films, against a bar of 2% and 22% for predicting no change", "least_change_taken_as_resolved": "4%"}, "mean coordination number": {"bar": "missed, with an error in a change of 13% (15% among films), against a bar of 10% and 69% for predicting no change", "least_change_taken_as_resolved": "17%"}}, "failed": {"Tauc gap, between like materials": "an error in a change of 29%, against a bar of 9% and 24% for predicting no change"}}, "atoms_in_the_cell": {"As": 28, "Se": 52, "Te": 18}, "density_g_per_cm3": 4.679, "youngs_modulus_gpa": 13.931, "mean_coordination": 2.327, "mean_bond_length_angstrom": 2.494, "formation_energy_ev_per_atom": 0.006, "static_dielectric_constant": 15.037, "refractive_index": 3.127, "tauc_gap_ev": 1.315, "bulk_modulus_gpa": 13.475, "shear_modulus_gpa": 5.246, "electronic_dielectric_constant": 9.717, "hse06_gap_between_levels_at_gamma_ev": 1.446, "failures": [], "structure_from_the_learned_potential": {"cubic_cell_side_angstrom": 14.422, "positions_angstrom": {"As": [[7.671, 1.055, 2.106], [9.491, 13.668, 11.343], [3.034, 7.893, 5.085], [12.434, 8.859, 6.496], [3.377, 8.666, 1.587], [11.427, 11.967, 5.056], [12.735, 3.633, 7.284], [13.28, 11.364, 1.554], [5.353, 5.601, 7.081], [1.546, 1.601, 2.812], [5.396, 8.893, 7.607], [8.228, 8.567, 0.46], [9.467, 2.056, 5.233], [4.595, 1.994, 12.45], [9.383, 7.168, 10.424], [1.119, 2.546, 11.184], [0.131, 8.443, 14.354], [3.028, 4.975, 2.773], [10.637, 1.053, 8.471], [12.632, 0.303, 11.399], [5.754, 2.135, 6.191], [9.159, 9.435, 5.119], [7.104, 14.158, 13.163], [1.649, 10.674, 9.779], [13.365, 5.108, 10.265], [12.857, 0.275, 1.114], [6.962, 3.769, 14.411], [10.614, 6.004, 14.207]], "Se": [[2.225, 12.581, 6.162], [8.887, 0.727, 0.074], [0.07, 13.094, 0.365], [5.131, 10.193, 1.017], [0.92, 3.936, 2.321], [1.512, 1.216, 13.26], [3.653, 3.275, 8.619], [4.668, 3.978, 13.786], [6.268, 7.512, 5.831], [12.881, 5.404, 0.351], [12.86, 0.328, 8.976], [4.425, 13.039, 9.375], [6.915, 1.578, 11.578], [11.337, 4.629, 8.983], [1.384, 8.8, 11.291], [3.331, 6.942, 14.306], [6.301, 6.28, 9.135], [11.373, 12.852, 1.682], [4.39, 3.082, 3.12], [7.723, 7.019, 12.148], [13.715, 0.771, 3.318], [11.122, 0.541, 6.134], [0.968, 0.137, 6.356], [1.765, 4.699, 11.872], [9.901, 1.23, 3.024], [13.263, 3.15, 11.775], [13.552, 7.975, 8.46], [2.307, 1.679, 5.142], [5.348, 1.635, 8.538], [5.253, 10.811, 6.079], [5.048, 0.479, 14.28], [7.191, 4.038, 6.571], [10.509, 1.441, 11.546], [3.085, 8.1, 7.505], [10.325, 7.841, 1.335], [11.537, 12.557, 11.898], [0.702, 12.617, 10.918], [11.088, 4.762, 3.877], [2.609, 5.542, 5.137], [12.748, 9.995, 14.037], [7.042, 13.15, 2.349], [0.34, 4.287, 8.352], [10.092, 8.323, 7.073], [6.943, 5.793, 1.219], [7.595, 0.615, 5.843], [1.714, 10.142, 0.678], [11.173, 9.841, 3.806], [12.566, 11.2, 7.055], [9.083, 11.777, 5.685], [4.021, 11.12, 10.707], [9.365, 13.45, 8.961], [9.181, 6.069, 4.508]], "Te": [[11.527, 7.179, 12.012], [7.989, 4.422, 12.041], [6.31, 12.367, 7.808], [2.697, 13.505, 12.314], [9.025, 10.94, 13.94], [7.128, 4.711, 3.651], [12.948, 5.519, 5.405], [9.013, 9.692, 9.652], [1.594, 11.443, 3.936], [0.573, 8.774, 4.675], [3.95, 8.0, 12.079], [7.413, 10.62, 11.74], [4.046, 5.291, 10.372], [13.854, 7.092, 2.15], [5.034, 13.685, 3.834], [2.953, 13.337, 2.105], [6.887, 9.296, 2.659], [13.318, 9.824, 10.198]]}}, "structure_relaxed_by_dft": {"cubic_cell_side_angstrom": 14.45, "positions_angstrom": {"As": [[7.734, 0.833, 2.595], [9.582, 13.734, 11.668], [3.302, 8.265, 4.978], [12.414, 9.016, 6.109], [3.459, 8.595, 1.314], [11.087, 12.168, 4.789], [12.585, 3.651, 7.047], [13.561, 11.406, 1.361], [5.383, 5.451, 7.03], [1.73, 1.67, 2.953], [5.346, 8.965, 7.729], [8.332, 8.497, 0.246], [9.796, 1.93, 5.454], [3.912, 1.53, 12.921], [9.23, 7.0, 10.348], [1.171, 2.666, 11.15], [0.173, 8.383, 14.172], [2.938, 5.071, 2.692], [10.751, 0.897, 8.706], [12.795, 0.393, 11.604], [6.04, 2.222, 6.479], [8.924, 9.596, 5.224], [6.85, 14.087, 13.77], [0.99, 10.787, 9.853], [13.408, 5.255, 9.92], [13.102, 0.366, 1.27], [6.547, 3.558, 14.431], [10.691, 5.866, 14.074]], "Se": [[2.221, 12.572, 6.451], [8.626, 0.908, 0.35], [0.339, 13.295, 0.386], [5.227, 10.172, 0.97], [0.84, 3.885, 2.712], [1.535, 1.837, 13.453], [4.249, 2.818, 9.489], [4.23, 3.806, 13.776], [6.281, 7.474, 6.051], [13.003, 5.391, 0.269], [13.012, 0.27, 9.18], [4.003, 13.206, 8.783], [6.84, 0.991, 11.812], [11.325, 4.662, 8.874], [1.274, 8.655, 11.003], [3.471, 7.062, 13.862], [6.168, 6.209, 9.144], [11.644, 12.894, 1.613], [4.317, 3.242, 3.257], [7.7, 6.621, 12.165], [13.907, 0.779, 3.52], [11.24, 0.237, 6.383], [1.232, 0.245, 6.653], [2.081, 4.925, 11.048], [10.057, 1.116, 3.202], [13.447, 3.51, 11.703], [13.522, 8.312, 8.156], [2.588, 1.657, 5.276], [6.22, 1.731, 8.856], [5.5, 10.772, 6.096], [4.768, 0.443, 0.458], [7.383, 4.199, 6.385], [10.624, 1.496, 11.703], [3.01, 8.425, 7.379], [10.414, 7.703, 1.133], [11.76, 12.689, 12.098], [0.519, 12.359, 11.617], [10.979, 4.983, 3.625], [2.475, 6.019, 4.94], [12.928, 10.083, 13.903], [7.154, 12.916, 2.674], [0.24, 4.197, 8.057], [10.228, 8.509, 6.994], [6.705, 5.729, 0.945], [7.788, 0.646, 5.972], [1.788, 10.068, 0.389], [10.666, 10.024, 3.599], [12.726, 11.406, 6.435], [9.012, 11.88, 6.01], [4.045, 11.525, 10.506], [9.459, 13.374, 9.272], [9.04, 6.292, 4.191]], "Te": [[11.472, 7.063, 11.813], [7.634, 3.856, 11.958], [6.231, 12.529, 7.768], [2.978, 12.803, 12.365], [9.137, 10.895, 13.966], [7.03, 4.829, 3.418], [12.814, 5.569, 5.246], [8.877, 9.607, 9.78], [0.971, 11.924, 4.194], [0.884, 9.127, 4.337], [3.758, 8.381, 11.723], [7.387, 10.665, 11.868], [4.848, 4.877, 11.027], [13.875, 7.131, 1.953], [5.107, 13.607, 4.083], [2.972, 12.985, 2.43], [6.945, 9.026, 2.473], [12.883, 10.151, 9.844]]}}, "run_times": ["melt and quench on a learned NEP in LAMMPS, and an anneal on PET-MAD-S 1.6, 6 runs (98 to 102 atoms): 1,160 to 1,235 s each on 4 vCPUs (AMD EPYC).", "r²SCAN+rVV10 relaxation in VASP, 6 runs (98 to 102 atoms): 1,445 to 2,760 s each on 16 vCPUs (AMD EPYC, Intel Xeon).", "r²SCAN response to a field in VASP, 3 runs (98 to 102 atoms): 1,243 to 1,997 s each on 16 vCPUs (Intel Xeon).", "r²SCAN+rVV10 force constants in VASP, 3 runs (98 to 102 atoms): 522 to 810 s each on 16 vCPUs (AMD EPYC, Intel Xeon).", "r²SCAN+rVV10 elastic constants in VASP, with no result: 854 s on 16 vCPUs (Intel Xeon).", "HSE06 levels in VASP, 4 runs (98 to 102 atoms): 160 to 257 s each on 16 vCPUs (AMD EPYC, Intel Xeon).", "r²SCAN optical spectrum in VASP, 4 runs (98 to 102 atoms): 516 to 739 s each on 16 vCPUs (AMD EPYC, Intel Xeon).", "r²SCAN+rVV10 elastic constants in VASP, 5 runs (98 to 102 atoms): 639 to 1,255 s each on 16 vCPUs (AMD EPYC, Intel Xeon).", "r²SCAN response to a field in VASP, with no result: 102 s on 16 vCPUs (Intel Xeon)."]}